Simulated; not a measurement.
{"material": "amorphous SiO₂", "defect": "W in place of Si", "method": "These results are calculated by density functional theory, in the hybrid HSE06 unless a key names another functional. The film is modelled by 6 periodic cells, with no surface, which were chosen from 12 for a low energy, a wide gap and few dangling bonds. First the learned potential PET-MAD-S 1.6 quenched them from the melt at about 80 K/ps, with springs to keep hot anions from pairing. r²SCAN then aged each by keeping whichever of over 100 local disturbances lowered it, and r²SCAN+rVV10 relaxed it to zero stress. Plain r²SCAN then relaxed its atoms once more. Each site is a random Si atom of a cell. The film only relaxes about the defect, and isn't melted or annealed with it, so an impurity that was there during growth may be bonded otherwise. Our plane-wave PAW DFT code relaxed each charge at fixed volume and spin, first in r²SCAN (500 eV) from distorted starts and from the neighbouring charges' structures, and then in HSE06 (450 eV) from the best of those, at the k-point (¼, ¼, ¼), with Γ too for the band edges. Spin–orbit coupling and zero-point motion are left out. Charged cells have Kumagai and Oba's correction, and vertical levels that of Gake et al., both in our own code, with the film's dielectric constants from perturbation theory in r²SCAN, at Γ in one to three of its cells.", "known_error": "In our tests, mostly on vacancies, H and main-group guests in oxides and nitrides, a site's thermodynamic level in HSE06 moved by 0.05 eV in VASP at the same structures (root mean square), by 0.2 in a cell four times as large, and by 0.2 with 60% more starts, which moved a mean of six sites by 0.1. Most hardly moved, and a few by 1 eV or more. Those starts moved HSE06's vertical levels by 0.4 eV, and formation energies in both HSE06 and r²SCAN by 0.2, apart from two sites in Si₃N₄. Where we compared them, HSE06's gaps of such cells lay from about 1.5 eV under measured ones (SiO₂ and AlN) to about 1 over (Nb₂O₅), so whether a level near an edge is in a real film's gap isn't settled.", "check_against_measurements": "In HSE06, eleven vertical levels in amorphous oxides were 0.9 eV from measured absorption, photoemission and detrapping energies (root mean square), which misses our bar of 0.6, though an absorption also has the attraction that these leave out. The error in a change was 1.2 eV, against 2.1 for predicting none. HSE06's thermodynamic levels in two silicate glasses failed against redox potentials in melts: under 80% of pairs were in order, and changes were worse than predicting none. A melt compensates each charge and these cells don't, and the errors follow the defect's charge, by about 1 eV for each unit.", "warnings": ["Some of these results are doubtful; see the notes after them."], "definitions": "A level is the Fermi level at which two relaxed charges are equal in energy, whatever barrier lies between them. A vertical level keeps the atoms of its first charge, and has no attraction between electron and hole. Each method's edges are its own highest filled and lowest empty levels of the same cell with nothing added. They can be tail states, and they and the film's own traps can lie on the miscoordinated atoms that a fast quench leaves. U is the level at which a charge gains an electron less that at which it loses one. It is given only at sites where every carrier is on or beside the defect, and the spin on the W changes in both steps with no bond between anions made or broken, so its mean needn't be the difference of the mean levels. A carrier counts as spread if under about half of it lies in a sphere of 15 atoms' volume. So small a cell can't hold a shallow, hydrogen-like state. A state with no unpaired electron is spin-restricted. Each method has its own state of each charge, which is the lowest that it found, except that one with a spread carrier has to be 0.7 eV lower to count, and one with a carrier trapped elsewhere 0.5 eV. Charges that weren't tried can be lower, as the film itself can trap further carriers. A bond is any contact within 0.45 Å of the covalent radii's sum that no third atom bridges at over 80°. Formation energies have the Fermi level at the method's own valence edge, and exchange atoms with bcc W and Si. They leave out what the glass itself gained, where undoing the defect shows a gain. If the W held all the change, its formal valence would be the charge plus 4. An atom's spin or share is that in its Voronoi cell.", "charges_tried": ["+2", "+1", "0", "−1"], "site": "3 of 6", "place_angstrom": [5.73, 7.65, 10.69], "bonds_of_the_Si_that_was_there_in_r2scan": "O at 1.60, O at 1.61, O at 1.61, O at 1.62 Å", "the_host_cells_atoms_by_number_of_bonds_in_r2scan": {"O": {"2": 72}, "Si": {"4": 36}}, "structure_before_relaxing_made_from_the_r2scan_host": {"lattice_angstrom": [[11.573, 0.278, -0.173], [0.278, 11.647, -0.398], [-0.173, -0.398, 12.012]], "positions_angstrom": {"O1": [11.55, 1.8, 0.83], "O2": [6.22, 11.76, 7.34], "O3": [9.06, 4.94, 7.55], "O4": [9.46, 1.67, 4.5], "O5": [2.82, 9.29, 10.07], "O6": [7.83, 0.16, 9.58], "O7": [5.97, 9.45, 3.18], "O8": [5.04, 8.09, 9.3], "O9": [9.36, 8.62, 0.98], "O10": [10.92, 0.62, 6.37], "O11": [7.13, 5.08, 9.16], "O12": [0.29, 8.32, 0.13], "O13": [6.18, 2.17, 6.28], "O14": [11.46, 4.52, 8.47], "O15": [6.84, 6.25, 6.73], "O16": [9.42, 6.23, 2.07], "O17": [9.95, 2.42, 8.13], "O18": [7.97, 3.73, 5.26], "O19": [4.25, 6.67, 6.3], "O20": [4.4, 7.66, 2.12], "O21": [3.64, 11.32, 11.55], "O22": [7.16, 9.54, 8.37], "O23": [1.06, 10.72, 11.32], "O24": [9.03, 8.34, 3.58], "O25": [0.81, 1.28, 8.5], "O26": [10.84, 4.31, 1.14], "O27": [2.21, 3.88, 9.85], "O28": [11.27, 8.5, 5.04], "O29": [9.69, 3.98, 3.41], "O30": [7.28, 8.12, 10.61], "O31": [9.84, 0.25, 11.17], "O32": [7.1, 7.46, 2.0], "O33": [9.38, 9.54, 9.69], "O34": [6.67, 11.41, 4.75], "O35": [1.03, 6.26, 1.43], "O36": [5.77, 2.05, 1.22], "O37": [2.91, 9.65, 0.79], "O38": [0.55, 5.64, 10.83], "O39": [10.62, 11.47, 8.32], "O40": [3.7, 2.53, 2.79], "O41": [3.81, 9.52, 7.5], "O42": [4.88, 0.26, 3.14], "O43": [10.87, 10.9, 0.81], "O44": [11.3, 9.16, 2.58], "O45": [2.97, 0.24, 9.46], "O46": [2.83, 4.79, 7.46], "O47": [3.2, 2.32, 7.94], "O48": [2.83, 7.27, -0.07], "O49": [8.33, 0.5, 6.56], "O50": [5.54, 6.06, 10.92], "O51": [5.14, 8.74, -0.09], "O52": [2.07, 9.24, 5.57], "O53": [10.55, 3.68, 5.95], "O54": [6.18, 2.53, 3.71], "O55": [4.28, 10.4, 4.9], "O56": [2.76, 7.27, 8.41], "O57": [4.34, 1.89, 10.96], "O58": [8.51, 7.28, 8.47], "O59": [1.81, 7.33, 3.75], "O60": [1.57, 6.69, 6.22], "O61": [5.64, 11.17, 9.85], "O62": [9.91, 10.68, 4.3], "O63": [0.06, 3.0, 11.02], "O64": [4.72, 4.18, 9.17], "O65": [2.75, 4.99, 2.92], "O66": [5.87, 7.0, 4.3], "O67": [11.7, 5.56, 3.37], "O68": [1.82, 3.33, 1.11], "O69": [5.49, 4.56, 5.28], "O70": [2.43, 0.01, 6.89], "O71": [6.23, 3.59, 11.29], "O72": [4.28, 4.17, 0.85], "Si73": [10.28, 3.91, 7.55], "Si74": [9.55, 11.15, 9.48], "Si75": [2.54, 10.13, 11.44], "Si76": [1.23, 6.99, 0.02], "Si77": [10.85, 9.31, 1.02], "Si78": [2.36, 0.97, 8.18], "Si79": [3.82, 8.29, 0.74], "Si80": [1.28, 7.89, 5.18], "Si81": [9.57, 0.42, 5.51], "Si82": [10.37, 9.19, 3.91], "Si83": [8.11, 8.6, 9.3], "Si84": [7.85, 5.89, 7.96], "Si85": [3.59, 8.6, 8.82], "Si86": [5.63, 6.13, 5.65], "Si87": [6.75, 11.07, 8.69], "Si88": [8.7, 7.67, 2.13], "Si89": [5.91, 4.7, 10.13], "Si90": [0.65, 4.19, 10.08], "Si91": [2.87, 6.34, 7.09], "Si92": [5.47, 10.8, 3.89], "Si93": [10.89, 1.11, 7.92], "Si94": [5.82, 7.87, 2.92], "Si95": [3.24, 10.19, 6.12], "Si96": [6.72, 0.65, 6.44], "Si97": [4.03, 0.35, 10.66], "Si98": [0.32, 3.05, 0.6], "Si99": [9.45, 3.27, 4.8], "Si100": [10.43, 5.05, 2.49], "Si101": [5.29, 3.13, 0.09], "Si102": [1.47, 5.98, 2.95], "Si103": [3.26, 3.78, 8.63], "Si104": [3.12, 3.77, 1.92], "Si105": [5.14, 1.8, 2.71], "Si106": [6.44, 3.27, 5.12], "Si107": [11.2, 0.36, 0.21], "W108": [5.73, 7.65, 10.69]}}, "gap_in_hse06_ev": 7.48, "gap_in_r2scan_ev": 6.37, "levels": [{"charges": "+2/+1", "above_valence_edge_in_hse06_ev": 2.23, "below_conduction_edge_in_hse06_ev": 5.25, "above_valence_edge_in_r2scan_ev": 1.51}, {"charges": "+1/0", "above_valence_edge_in_hse06_ev": 4.16, "below_conduction_edge_in_hse06_ev": 3.32, "above_valence_edge_in_r2scan_ev": 3.4}, {"charges": "0/−1", "above_valence_edge_in_hse06_ev": 5.33, "below_conduction_edge_in_hse06_ev": 2.15, "above_valence_edge_in_r2scan_ev": 4.36}], "vertical_levels": [{"from_charge": "+2", "to_charge": "+1", "above_valence_edge_in_hse06_ev": 3.44, "below_conduction_edge_in_hse06_ev": 4.04}, {"from_charge": "+1", "to_charge": "+2", "above_valence_edge_in_hse06_ev": 1.0, "below_conduction_edge_in_hse06_ev": 6.48}, {"from_charge": "+1", "to_charge": "0", "above_valence_edge_in_hse06_ev": 5.42, "below_conduction_edge_in_hse06_ev": 2.06}, {"from_charge": "0", "to_charge": "+1", "above_valence_edge_in_hse06_ev": 2.91, "below_conduction_edge_in_hse06_ev": 4.57}, {"from_charge": "0", "to_charge": "−1", "above_valence_edge_in_hse06_ev": 8.14, "below_conduction_edge_in_hse06_ev": -0.66, "notes_on_hse06": ["Here it lies within the conduction band."]}, {"from_charge": "−1", "to_charge": "0", "above_valence_edge_in_hse06_ev": 3.81, "below_conduction_edge_in_hse06_ev": 3.67}], "u_by_charge_in_hse06_ev": {"+1": 1.93, "0": 1.17}, "states_in_hse06": [{"charge": "+2", "unpaired_electrons": 0, "lowest_of_the_charges_tried_at_fermi_levels": "below 2.23 eV", "formation_energy_in_r2scan_ev": 0.94, "correction_included_in_hse06_ev": 1.98, "bonds_of_the_added_W": "O at 1.75, O at 1.76, O at 1.80, O at 1.81, O at 2.31 Å", "unpaired_electrons_tried_in_either_method": [0], "starts": {"HSE06": 1, "r²SCAN": 7}, "largest_force_ev_per_angstrom": 0.051, "relaxed_positions_of_atoms_that_moved_over_0.15_angstrom": {"O3": [8.62, 4.6, 8.04], "O4": [9.46, 1.86, 4.51], "O10": [10.95, 0.78, 6.31], "O11": [6.73, 5.7, 9.43], "O14": [11.22, 4.63, 8.6], "O16": [9.55, 6.36, 2.07], "O17": [9.97, 2.34, 8.26], "O18": [7.81, 3.77, 5.37], "O26": [10.76, 4.23, 1.3], "O27": [2.09, 3.9, 9.76], "O29": [9.54, 4.28, 3.6], "O30": [7.52, 8.03, 10.57], "O31": [9.98, 0.27, 11.04], "O33": [9.57, 9.5, 9.61], "O39": [10.67, 11.38, 8.17], "O50": [5.13, 5.84, 11.15], "O53": [10.28, 3.87, 6.16], "O57": [4.49, 1.81, 10.9], "O58": [8.63, 7.2, 8.4], "O61": [5.7, 11.04, 9.81], "O63": [-0.02, 3.12, 11.11], "O69": [5.36, 4.55, 5.35], "Si73": [10.06, 3.88, 7.76], "Si74": [9.67, 11.14, 9.39], "Si81": [9.59, 0.57, 5.46], "Si83": [8.35, 8.57, 9.17], "Si84": [7.72, 5.9, 8.04], "Si85": [3.43, 8.63, 8.76], "Si89": [5.71, 4.61, 10.19], "Si99": [9.32, 3.43, 4.91], "W108": [5.83, 7.44, 10.65]}}, {"charge": "+1", "unpaired_electrons": 1, "carriers": "on or beside the defect", "lowest_of_the_charges_tried_at_fermi_levels": "above 2.23 eV and below 4.16 eV", "formation_energy_in_r2scan_ev": 2.46, "correction_included_in_hse06_ev": 0.57, "bonds_of_the_added_W": "O at 1.83, O at 1.83, O at 1.84, O at 1.84, O at 2.37 Å", "atoms_with_most_spin": [{"atom": "W108", "spin": 0.71}, {"atom": "O51", "spin": 0.11, "from_the_added_atom_angstrom": 1.8, "bonds": "Si at 1.65, W at 1.84 Å"}], "unpaired_electrons_tried_in_either_method": [1], "starts": {"HSE06": 2, "r²SCAN": 10}, "largest_force_ev_per_angstrom": 0.038, "relaxed_positions_of_atoms_that_moved_over_0.15_angstrom": {"O3": [8.66, 4.63, 8.0], "O4": [9.46, 1.87, 4.48], "O8": [5.05, 7.97, 9.18], "O10": [10.96, 0.81, 6.28], "O11": [6.77, 5.63, 9.43], "O14": [11.25, 4.63, 8.59], "O16": [9.54, 6.37, 2.05], "O18": [7.82, 3.76, 5.37], "O26": [10.75, 4.21, 1.29], "O29": [9.51, 4.29, 3.58], "O30": [7.56, 8.14, 10.57], "O31": [10.02, 0.26, 11.0], "O33": [9.59, 9.5, 9.54], "O39": [10.66, 11.39, 8.12], "O48": [2.8, 7.32, 0.08], "O49": [8.35, 0.68, 6.51], "O50": [5.04, 5.83, 11.11], "O53": [10.31, 3.88, 6.13], "O62": [9.92, 10.83, 4.28], "O63": [-0.01, 3.12, 11.11], "Si73": [10.08, 3.9, 7.74], "Si74": [9.68, 11.13, 9.36], "Si81": [9.59, 0.59, 5.45], "Si83": [8.33, 8.59, 9.17], "Si84": [7.71, 5.9, 8.06], "Si89": [5.69, 4.63, 10.2], "Si99": [9.32, 3.44, 4.9], "W108": [5.89, 7.42, 10.71]}}, {"charge": "0", "unpaired_electrons": 2, "carriers": "on or beside the defect", "lowest_of_the_charges_tried_at_fermi_levels": "above 4.16 eV and below 5.33 eV", "formation_energy_in_r2scan_ev": 5.86, "bonds_of_the_added_W": "O at 1.88, O at 1.91, O at 1.91, O at 1.92, O at 2.38 Å", "atoms_with_most_spin": [{"atom": "W108", "spin": 1.46}, {"atom": "O51", "spin": 0.12, "from_the_added_atom_angstrom": 1.9, "bonds": "Si at 1.60, W at 1.92 Å"}, {"atom": "O8", "spin": 0.12, "from_the_added_atom_angstrom": 1.9, "bonds": "Si at 1.60, W at 1.88 Å"}, {"atom": "O30", "spin": 0.1, "from_the_added_atom_angstrom": 1.9, "bonds": "Si at 1.62, W at 1.91 Å"}], "other_minima": [{"uncorrected_energy_over_this_in_hse06_ev": 0.2, "unpaired_electrons": 0}, {"uncorrected_energy_over_this_in_hse06_ev": 0.27, "unpaired_electrons": 0}], "unpaired_electrons_tried_in_either_method": [0, 2], "starts": {"HSE06": 3, "r²SCAN": 17}, "largest_force_ev_per_angstrom": 0.024, "relaxed_positions_of_atoms_that_moved_over_0.15_angstrom": {"O2": [6.38, 11.63, 7.29], "O3": [8.64, 4.58, 7.93], "O4": [9.5, 1.86, 4.45], "O6": [8.03, 0.04, 9.46], "O8": [5.02, 8.27, 9.22], "O10": [11.02, 0.83, 6.27], "O11": [6.82, 5.61, 9.4], "O14": [11.23, 4.66, 8.56], "O16": [9.56, 6.41, 2.1], "O21": [3.8, 11.2, 11.47], "O22": [7.33, 9.43, 8.37], "O23": [1.2, 10.86, 11.43], "O24": [9.02, 8.5, 3.61], "O27": [2.07, 3.91, 9.75], "O29": [9.55, 4.26, 3.53], "O30": [7.8, 8.07, 10.59], "O31": [10.03, 0.17, 11.0], "O33": [9.72, 9.45, 9.41], "O39": [10.81, 11.41, 8.12], "O41": [3.6, 9.48, 7.46], "O45": [3.15, 0.17, 9.36], "O49": [8.4, 0.64, 6.47], "O50": [5.28, 5.84, 11.32], "O52": [2.05, 9.34, 5.38], "O53": [10.32, 3.87, 6.09], "O58": [8.66, 7.18, 8.29], "O60": [1.57, 6.84, 6.27], "O61": [5.84, 11.15, 9.8], "O62": [10.01, 10.83, 4.27], "O63": [-0.04, 3.11, 11.07], "Si73": [10.08, 3.9, 7.7], "Si74": [9.78, 11.07, 9.3], "Si81": [9.66, 0.58, 5.44], "Si83": [8.42, 8.51, 9.17], "Si84": [7.72, 5.88, 8.03], "Si87": [6.94, 10.97, 8.64], "Si89": [5.73, 4.69, 10.29], "Si93": [11.03, 1.13, 7.85], "Si97": [4.18, 0.25, 10.58], "Si99": [9.34, 3.42, 4.86], "W108": [5.99, 7.47, 10.63]}}, {"charge": "−1", "unpaired_electrons": 1, "carriers": "on or beside the defect", "lowest_of_the_charges_tried_at_fermi_levels": "above 5.33 eV", "formation_energy_in_r2scan_ev": 10.22, "correction_included_in_hse06_ev": 0.26, "bonds_of_the_added_W": "O at 1.70, O at 1.92, O at 1.97, O at 2.02, Si at 2.50 Å", "atoms_with_most_spin": [{"atom": "W108", "spin": 0.76}, {"atom": "O8", "spin": 0.1, "from_the_added_atom_angstrom": 1.9, "bonds": "Si at 1.60, W at 1.92 Å"}], "other_minima": [{"uncorrected_energy_over_this_in_hse06_ev": 1.21, "unpaired_electrons": 1}], "unpaired_electrons_tried_in_either_method": [1, 3], "starts": {"HSE06": 2, "r²SCAN": 25}, "largest_force_ev_per_angstrom": 0.026, "relaxed_positions_of_atoms_that_moved_over_0.15_angstrom": {"O1": [11.31, 1.86, 0.84], "O2": [6.37, 11.65, 7.27], "O3": [8.81, 4.67, 7.65], "O4": [9.59, 1.73, 4.45], "O5": [2.53, 9.36, 9.96], "O6": [8.1, 0.06, 9.39], "O8": [5.05, 8.78, 9.6], "O11": [6.94, 5.25, 9.17], "O14": [11.29, 4.6, 8.53], "O21": [3.81, 11.18, 11.41], "O23": [1.2, 10.93, 11.52], "O25": [0.96, 1.34, 8.49], "O27": [2.05, 3.93, 9.86], "O30": [7.68, 7.89, 10.44], "O31": [9.94, -0.03, 11.13], "O33": [9.64, 9.38, 9.34], "O35": [0.98, 6.35, 1.55], "O38": [0.36, 5.62, 10.95], "O39": [10.92, 11.43, 8.28], "O43": [10.94, 10.94, 0.94], "O45": [3.19, 0.22, 9.36], "O47": [3.31, 2.45, 8.06], "O48": [2.72, 7.17, -0.11], "O50": [5.69, 6.18, 11.24], "O51": [6.36, 9.77, 0.33], "O52": [2.03, 9.42, 5.45], "O56": [3.21, 7.23, 8.58], "O58": [8.6, 7.2, 8.14], "O59": [1.86, 7.23, 3.95], "O60": [1.65, 7.02, 6.53], "O61": [5.93, 11.41, 9.81], "O64": [4.56, 4.43, 9.44], "O66": [5.83, 6.87, 4.18], "O70": [2.56, 0.15, 6.85], "Si74": [9.78, 11.0, 9.33], "Si78": [2.52, 1.06, 8.17], "Si79": [3.89, 8.18, 0.49], "Si83": [8.31, 8.46, 9.11], "Si85": [3.61, 8.76, 8.9], "Si87": [6.95, 11.03, 8.63], "Si89": [5.86, 4.9, 10.31], "Si90": [0.5, 4.22, 10.13], "Si91": [2.99, 6.44, 7.2], "Si93": [11.07, 1.1, 7.89], "Si97": [4.21, 0.35, 10.6], "Si103": [3.21, 3.92, 8.75], "W108": [5.84, 8.14, 11.23]}}], "notes_on_the_results": {"warnings": ["HSE06 often shares a hole between two O in silica, as at five of our six sites of Al there, where spin resonance finds it on one."]}}